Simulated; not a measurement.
{"formula": "MoTe2", "space_group": "P-6m2", "property": "point defect", "of": {"defect": "N on Te's site", "site": ["Te", "2h", "1/3", "2/3", 0.0815]}, "method": {"name": "r²SCAN+rVV10 supercell at one k-point, searched from several starting structures in PBEsol, corrected for its size, and set against HSE06's band edges", "program": "VASP 6.6.1, with our DFT code for the band edges and the permittivity, and pydefect 0.10.1 for the correction", "known_error": "Twenty-four acceptors' levels were 0.26 eV from measured ones on average, and mostly too deep; formation energies were 0.5 eV off for Schottky and Frenkel pairs, nearly all in halides, and a like calculation of neutral oxygen vacancies was 0.8 eV off."}, "notes": ["N₂ is taken as no richer than at 1000 K and 1 bar, and all else is at 0 K.", "Only the nearest neighbours are listed, so longer bonds may be left out.", "The remaining notes are on the crystal's structure and ground state.", "Without spin–orbit coupling, a narrow gap in r²SCAN+rVV10 of a compound of Sb, Te, Hg or Tl can be too wide as well as too narrow."], "caution": "Some of these results are doubtful; see the notes after them.", "structure": {"cell": {"a": 3.54, "c": 22.015}, "sites": [["Mo", "1a", 0, 0, 0], ["Mo", "2h", "1/3", "2/3", 0.3222], ["Te", "2g", 0, 0, 0.2406], ["Te", "2g", 0, 0, 0.4037], ["Te", "2h", "1/3", "2/3", 0.0815]], "relaxed_in": "r²SCAN+rVV10", "starting_structure": "a calculated one from the Alexandria database"}, "values": {"host_band_gap_eV": 1.28, "stable_charges": [1, 0, -1], "transition_levels": [{"charges": "+1/0", "above_valence_band_eV": 0.18, "below_conduction_band_eV": 1.1}, {"charges": "0/-1", "above_valence_band_eV": 0.73, "below_conduction_band_eV": 0.54}], "formation_energy_with_fermi_level_at_valence_band_top_eV": {"+1": 1.52, "0": 1.69, "-1": 2.43}, "formation_energy_with_fermi_level_in_mid_gap_eV": 1.69, "growth_for_these_energies": {"favours_the_defect": "most", "chemical_potentials_from_elements_at_0_K_eV": {"N": -1.03, "Te": -0.31}, "in_equilibrium_with": ["N₂ gas at 1000 K and 1 bar", "solid Mo₃Te₄ from the Materials Project"]}, "unpaired_electrons": {"+1": 0, "0": 1, "-1": 0}}, "ground_state": {"method": "r²SCAN+rVV10", "program": "our DFT code", "energy_above_hull_meV_per_atom": 11, "magnetic_order": "none"}, "notes_on_the_results": {"notes": ["Charges from +1 to −1 were calculated, in a supercell of 81 atoms whose images lie 10.6 Å apart. There, at one mean-value k-point, away from Γ, VASP relaxed eight defect structures with PBEsol, and then, with r²SCAN+rVV10, the best at each charge that the defect held. A relaxation stops, often at its first step in the second functional, once it is predicted to gain under 4 meV more in the first or 8 meV in the second, and that gain is counted. One that runs out of steps may have up to 50 meV left. The size correction (after Kumagai and Oba) uses a static permittivity of 7.2 to 19.6 by axis. Of three sites it is on the one that is lowest at a charge of −1, by 0.02 and 0.07 eV in PBEsol. Its other charges were started only there, and on another site its levels may differ.", "Aligned by the mean electrostatic potential, HSE06's valence-band top lies 0.21 eV below r²SCAN+rVV10's, and its conduction-band bottom 0.13 eV above r²SCAN+rVV10's, whose gap is 0.93 eV with the supercell's settings. These values leave out spin–orbit coupling, which narrows the ground state's gap by 0.02 eV. Unless it is said below, a deep level stays put while those edges move, so its depth changes by that edge's shift.", "At a charge of +1 and 0 the hole has a wide orbital made of the band's own states, so that hole's energy is counted from the valence-band top, and moves with it from r²SCAN to HSE06. At a charge of −1 the electron has a wide orbital made of the band's own states, so that electron's energy is counted from the conduction-band bottom, and moves with it from r²SCAN to HSE06.", "At a charge of −1, it has 3 Mo at 1.99 Å, where Te had 3 Mo at 2.72 Å, and lies 0.9 Å off the site. At a charge of 0, with one unpaired electron and 56% of the atoms' spin on two Mo, it has 3 Mo at 1.99 Å, where Te had 3 Mo at 2.72 Å, and lies 1.0 Å off the site. At a charge of +1, it has 3 Mo at 1.96 to 2.00 Å, where Te had 3 Mo at 2.72 Å, and lies 1.0 Å off the site.", "The following capture's numbers are only for information, and aren't settled, since a carrier has a wide orbital, which so small a cell confines. At a charge of −1 the defect can capture a hole from the valence-band top, which frees 0.73 eV. The atoms then move, by 1.1 amu^½ Å in mass-weighted distance, and give 0.05 eV to phonons, so the emission peaks at 0.68 eV. They relax too little within the cell for the phonons' energy to be told from noise, but by a classical estimate the band is 0.12 eV wide at half its height at 300 K. As it came, that energy is 26 meV, for a Huang–Rhys factor of 1.8, which is only for information. The two states' parabolas cross 2.5 eV up, which is the classical barrier to capture without light. Any error in HSE06's gap passes into these energies.", "These further numbers aren't settled. At a charge of 0 the search for a trapped hole found one that is bound by 0.49 eV, but only 18% of it lies on its leading atom. The distortion that traps the hole costs 0.04 eV, so that its light would peak at 0.75 eV.", "The remaining notes are on the crystal's structure and ground state.", "The crystal lies 11 meV per atom above another structure of this formula, a measured one (COD 9009147) in space group P6_3/mmc."]}, "run_times": {"this_property": ["Our DFT code, r²SCAN single point, 2 runs (9 atoms): 6 s (49 k-points) and 12 s (242 k-points) on 4 vCPUs (AMD EPYC).", "Our DFT code, r²SCAN single point with band energies, 3 runs (9 atoms): from 11 s (128 k-points, bands at 4 k-points) to 22 s (162 k-points, bands at 75 k-points) on 4 vCPUs (AMD EPYC), summing to 47 s.", "Our DFT code, HSE06 single point with band energies (9 atoms, 128 k-points, bands at 3 k-points): 1.9 min on 16 vCPUs (AMD EPYC).", "Our DFT code, HSE06 single point (9 atoms, 128 k-points): 57 s on 16 vCPUs (AMD EPYC).", "Our DFT code, r²SCAN DFPT Γ-point phonons, permittivity and Born charges with their ground state (9 atoms, 162 k-points, further k-points of its own for the field's response): 67 s on 16 vCPUs (AMD EPYC).", "pydefect, finite-size charge corrections, 13 runs: 2 to 6 s each on 4 vCPUs, summing to 40 s.", "Its runs, timed or not, include those on the perfect crystal, and any on an element, but not those behind its hull of competing phases."]}}